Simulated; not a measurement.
{"formula": "YMg14Nb", "space_group": "Amm2", "property": "Bader charges", "method": {"name": "r²SCAN, with Bader's analysis of an all-electron density by linearised augmented plane waves (LAPW), on the structure that was relaxed by PAW", "program": "The DFT code, after a first analysis in the DFT code", "known_error": "LAPW is used since a first analysis by PAW showed a very flat density between the atoms. There a small change of the density can create, remove or multiply the electrons outside the atoms, and the DFT code warns that even a small error or strain can change an atom's charge by over 1 e. We give no figure for LAPW's own error, and these values are for one functional, one volume and one k-mesh, and for its default basis. A larger basis can still change or remove a faint maximum."}, "notes": ["Sites are numbered by element in the order of the structure's list, and are given only where an element's atoms differ by 0.05 e or more.", "A Bader charge is not an oxidation state: in a salt it's usually smaller, and in an alloy it also counts how the atoms share the space.", "Our own script averages the atoms' charges, and gives any maximum of the density on a bond between two like atoms of a non-metal or metalloid to those atoms.", "Electrons between the atoms, as in an electride, count as an atom's unless the density has a maximum there.", "The remaining notes are on the crystal's structure and ground state.", "A non-collinear magnetic order, of which none was calculated, may be lower.", "r²SCAN can give a metal moments that are too large, or that the real one lacks, and can choose the wrong order."], "caution": "The crystal's structure or ground state is in some doubt; see the notes after the results.", "values": {"mean_charges_e": {"Y": 0.91, "Mg": 0.31, "Nb": -5.28}, "charges_of_unlike_sites_e": {"Mg1": -0.37, "Mg2": -0.23, "Mg3": 0.86, "Mg4": -0.31, "Mg5": 0.73, "Mg6": -0.12, "Mg7": 0.66}, "mean_basin_volumes_Å3": {"Y": 21.9, "Mg": 19.5, "Nb": 72.8}}, "structure": {"cell": {"a": 10.314, "b": 6.307, "c": 11.295}, "sites": [["Y", "2a", 0, 0, 0], ["Mg", "2b", 0.5, 0, 0.0045], ["Mg", "2b", 0.5, 0, 0.5019], ["Mg", "4c", 0.2389, 0, 0.3444], ["Mg", "4c", 0.2577, 0, 0.8394], ["Mg", "4d", 0, 0.2449, 0.7482], ["Mg", "4e", 0.5, 0.2473, 0.2535], ["Mg", "8f", 0.2513, 0.2442, 0.5895], ["Nb", "2a", 0, 0, 0.5035]], "relaxed_in": "r²SCAN", "starting_structure": "a calculated one from the Alexandria database"}, "ground_state": {"method": "r²SCAN", "program": "dft", "energy_above_hull_meV_per_atom": 98, "magnetic_order": "antiferromagnetic"}, "notes_on_the_results": {"notes": ["LAPW finds no maxima of the density that belong to no atom, but a small change of the density could create some.", "A run by PAW on the same build, with a cutoff of 700 eV, has no electrons outside the atoms, and the same charges within 0.02 e.", "The LAPW run was spin-polarised, and its cell of 32 atoms ended with an absolute magnetisation of 7.14 μB, for the first analysis's 7.10.", "The remaining notes are on the crystal's structure and ground state.", "Learned potentials relaxed some other structures of this formula and put them higher, and DFT didn't calculate them, so one may still be lower."]}, "run_times": {"this_property": ["r²SCAN single point with Bader charges (32 atoms, 288 k-points, spin-polarised): 10 min on 16 vCPUs (Intel Xeon).", "r²SCAN all-electron LAPW single point with Bader charges (32 atoms, 288 k-points, spin-polarised): 6.8 min on 16 vCPUs (Intel Xeon).", "r²SCAN single point with Bader charges (32 atoms, 288 k-points, spin-polarised, 700 eV cutoff): 2.9 min on 16 vCPUs (Intel Xeon).", "Together these used 5.3 vCPU-hours."]}}